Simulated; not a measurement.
{"formula": "Na3Y(PO4)2", "space_group": "C2/m", "property": "orbital make-up of the electronic states", "method": {"name": "r²SCAN, with Löwdin's projections of the states", "program": "our DFT code", "known_error": "In our tests on 61 crystals, our DFT code and VASP agreed within 0.05 eV on a centre and 1 point on a share nine times in ten, but another choice of orbitals often changes a share by 10 to 60% of itself, and typically moves a centre by 0.1 eV, or by 0.3 for an early metal's d and 0.7 for a metal's p."}, "notes": ["Our DFT code projects the states on free atoms' orbitals, made orthogonal by Löwdin's method, and our own script averages over energy, so counts and shares are approximate.", "A shell's centre is the mean energy of the middle 80% of its filled states, over all its element's atoms, and its marks are the means around their 10% and 90% points. Its count includes its share of the bonds, so a formally empty shell has one too.", "What a shell has below the lowest energy that is counted, as in the 2s bands of N, O and F, is left out, so its count can be short.", "Energies are from the valence-band top, and states are counted down to −12 eV. A shell may have gaps between its marks, so its centre is a mean and needn't be a level. Weight in a distant band can pull a mark far out, and the centre too.", "The shares of the highest filled and the lowest empty state are means over any states that are degenerate with them. Those within 0.3 eV can differ, since a flatter band nearby can outweigh that state.", "The d shell of Y is wide enough to take in part of the neighbours' states, so its weight in the filled states can be too high.", "The remaining notes are on the crystal's structure and ground state.", "The gap in r²SCAN is typically 20 to 30% too narrow, by our tests."], "caution": "Some of these results are doubtful; see the notes after them.", "structure": {"cell": {"a": 8.83, "b": 5.599, "c": 7.027, "beta": 90.32}, "sites": [["Na", "2a", 0, 0, 0], ["Na", "4i", 0.3153, 0, 0.2088], ["Y", "2c", 0, 0, 0.5], ["P", "4i", 0.3472, 0, 0.7267], ["O", "4i", 0.2536, 0, 0.5411], ["O", "4i", 0.2433, 0, 0.8973], ["O", "8j", 0.0476, 0.2759, 0.2699]], "relaxed_in": "r²SCAN", "starting_structure": "a calculated one, made by putting other elements into a structure from the Materials Project or the Crystallography Open Database and relaxing it with the learned potential PET-OMat"}, "values": {"filled_shells": {"Y 4d": {"electrons_per_atom": 1.1, "centre_eV": -3.44, "lower_mark_eV": -6.4, "upper_mark_eV": -0.9}, "P 3p": {"electrons_per_atom": 1.1, "centre_eV": -4.78, "lower_mark_eV": -5.3, "upper_mark_eV": -3.0}, "O 2p": {"electrons_per_atom": 5.1, "centre_eV": -2.45, "lower_mark_eV": -5.5, "upper_mark_eV": -0.4}}, "shares_within_0.3_eV_of_the_valence_band_top_percent": {"O 2p": 98, "Y 4d": 1, "the rest": 2}, "shares_within_0.3_eV_of_the_conduction_band_bottom_percent": {"Y 4d": 8, "O 2p": 2, "the rest": 89}, "shares_of_the_highest_filled_state_percent": {"O 2p": 98, "Y 4d": 1, "the rest": 1}, "shares_of_the_lowest_empty_state_percent": {"Y 4d": 6, "O 2p": 1, "the rest": 94}}, "ground_state": {"method": "r²SCAN", "program": "our DFT code", "energy_above_hull_meV_per_atom": 11, "magnetic_order": "none"}, "notes_on_the_results": {"notes": ["The rest of the states lies in shells that aren't named, such as most elements' outer s, or in no orbital, as between the atoms. At the conduction-band bottom it is so large that the named shells are a poor description. Most metals' empty p shells aren't projected on, so their neighbours' counts and shares take in part of that weight.", "The remaining notes are on the crystal's structure and ground state.", "The crystal lies 11 meV per atom above another structure of this formula, one built by analogy with a form of K₃HoP₂O₈, in space group P-1."]}, "run_times": {"this_property": ["Our DFT code, r²SCAN single point with density of states (14 atoms, 144 k-points, 1,152-point k-mesh for the density of states): 31 s on 16 vCPUs (Intel Xeon)."]}}